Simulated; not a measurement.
{"material": "amorphous In₈₆Sn₁₄ oxide", "family": "amorphous oxide semiconductors", "design": {"base": "In", "second": "Sn", "second_percent": 14, "third": null, "third_percent": 0, "fourth": null, "fourth_percent": 0}, "nominal_atomic_percent": {"In": 33.46, "O": 61.09, "Sn": 5.45}, "method": "One cell of this glass, which learned potentials quenched from the melt and DFT then relaxed. One cell's values scatter about the glass's. Springs kept the hot anions from pairing. So fast a quench leaves more disorder than a real glass has, and the composition may really crystallise or unmix. VASP then calculated the cells in r²SCAN+rVV10 at one k-point, without spin. A cell counts as relaxed if no force is over 0.15 eV/Å. A learned potential proposes how the ions follow a strain or a field, and directions in which it slides are pinned. That can leave one cell's modulus a fifth too high. The moduli are Voigt's averages, an upper bound. Neighbours are counted within 1.32 times the cation's usual distance to its three nearest anions, and their means are over the cations. The mean bond length averages each kind of bond's median. The formation energy is from the elements' crystals and molecules, whose runs had their own cutoff and k-meshes, with no correction. The electrons' responses are plain r²SCAN's. ε∞ is from our DFT code, by perturbation theory on a 3×3×3 mesh, with the cells as VASP had relaxed them. The ions' part of κ is VASP's, with Born charges from a finite field at one k-point. The spectrum is VASP's, of independent electrons on a 3×3×3 mesh, with the empty bands raised by HSE06's shift. Tauc's line is fitted where α is 30,000 to 200,000 per cm, and no gap is given where it ends well below the cells' lowest transitions. The index is at 633 nm, from our DFT code's ε∞, with that spectrum's dispersion.", "check_against_measurements": {"summary": "Against measurements on dense films and bulk glasses of oxides and oxynitrides, this method's mean error, and its root-mean-square error in a change, were: density 1% low and 5% (45 cases); Young's modulus 18% low and 21% (29 cases); index 1% high and 3% (34 cases); dielectric constant κ 3% low and 37% (76 cases); Tauc gap 13% low and 23% (31 cases, and 1 with no value). Over amorphous materials of all sorts, they were 1% high and 2% for 50 bond lengths, and 1% high and 13% for 53 coordination numbers. No formation energy or thermal conductivity was compared. Those cases had ε∞ from VASP's finite field at one k-point, so the index and κ with our DFT code's ε∞ haven't been compared with measurements.", "properties": {"density": {"bar": "met", "least_change_taken_as_resolved": "12%"}, "Young's modulus": {"bar": "missed, with an error in a change of 21% (23% among films), against a bar of 11% and 64% for predicting no change", "least_change_taken_as_resolved": "26%"}, "refractive index": {"bar": "missed, with an error in a change of 4.1% among films, against a bar of 3.5% and 19% for predicting no change", "least_change_taken_as_resolved": "7%"}, "dielectric constant κ": {"bar": "missed, with an error in a change of 37% (45% among films), against a bar of 15% and 90% for predicting no change", "least_change_taken_as_resolved": "57%"}, "mean bond length": {"bar": "missed, with an error in a change of 2.7% among films, against a bar of 2% and 22% for predicting no change", "least_change_taken_as_resolved": "4%"}, "mean coordination number": {"bar": "missed, with an error in a change of 13% (15% among films), against a bar of 10% and 69% for predicting no change", "least_change_taken_as_resolved": "17%"}}}, "atoms_in_the_cell": {"In": 34, "O": 63, "Sn": 6}, "density_g_per_cm3": 7.062, "youngs_modulus_gpa": 117.749, "mean_coordination": 5.825, "mean_bond_length_angstrom": 2.157, "formation_energy_ev_per_atom": -1.786, "static_dielectric_constant": 18.026, "refractive_index": 2.241, "bulk_modulus_gpa": 131.314, "shear_modulus_gpa": 43.593, "electronic_dielectric_constant": 4.646, "hse06_gap_between_levels_at_gamma_ev": 1.995, "failures": [], "structure_from_the_learned_potential": {"cubic_cell_side_angstrom": 10.992, "positions_angstrom": {"In": [[0.418, 1.096, 9.068], [6.675, 3.68, 2.683], [5.456, 7.033, 4.897], [0.536, 8.513, 3.302], [5.393, 6.622, 1.786], [6.272, 0.892, 5.089], [0.744, 3.044, 5.573], [1.803, 3.879, 9.926], [7.347, 6.531, 7.908], [8.991, 9.269, 0.824], [3.439, 0.748, 10.636], [5.995, 0.595, 1.665], [10.204, 6.605, 5.814], [2.19, 6.796, 1.197], [9.951, 9.37, 8.202], [5.025, 9.469, 7.605], [0.928, 0.826, 1.537], [7.068, 1.221, 8.657], [5.809, 9.053, 10.663], [8.426, 6.826, 3.048], [2.038, 9.201, 9.292], [4.261, 6.398, 9.4], [4.808, 4.395, 7.002], [3.272, 3.744, 1.543], [2.002, 6.585, 7.139], [3.381, 1.85, 4.117], [10.703, 4.636, 2.226], [8.044, 5.58, 0.294], [5.629, 3.519, 10.137], [2.366, 5.471, 4.19], [8.094, 4.138, 5.552], [9.317, 1.222, 6.7], [9.555, 3.851, 8.571], [9.059, 2.235, 0.595]], "O": [[6.148, 10.452, 9.107], [9.837, 0.189, 1.318], [9.635, 8.429, 2.548], [6.556, 5.812, 3.419], [6.049, 8.754, 5.899], [9.751, 2.22, 4.883], [2.08, 8.775, 1.95], [7.361, 7.401, 1.135], [1.601, 7.362, 10.263], [7.425, 0.189, 6.693], [3.584, 5.694, 2.439], [2.639, 9.49, 4.682], [2.307, 2.112, 8.824], [10.563, 2.696, 10.185], [3.68, 6.163, 5.619], [2.211, 2.23, 0.52], [9.482, 5.235, 4.073], [10.083, 6.177, 0.728], [0.934, 10.254, 7.782], [8.63, 4.133, 1.671], [0.568, 8.156, 5.375], [5.187, 2.425, 8.242], [0.904, 6.393, 3.002], [7.936, 10.732, 4.141], [9.392, 0.38, 8.741], [5.906, 5.116, 8.785], [6.755, 2.885, 4.664], [4.308, 7.467, 0.201], [8.735, 5.796, 9.391], [4.658, 0.22, 6.31], [3.122, 5.136, 8.141], [5.036, 0.262, 3.529], [6.154, 4.77, 0.848], [4.403, 10.221, 0.948], [0.125, 10.73, 3.743], [7.702, 1.72, 2.247], [2.617, 0.545, 2.668], [4.918, 8.191, 3.171], [3.743, 2.923, 5.963], [9.928, 10.249, 6.13], [1.432, 4.762, 0.926], [6.402, 5.558, 6.191], [0.938, 5.228, 5.84], [3.291, 8.043, 8.032], [8.332, 8.352, 7.471], [7.188, 10.176, 0.709], [1.385, 10.819, 10.575], [10.59, 2.385, 2.254], [10.89, 2.499, 7.396], [9.064, 5.308, 6.936], [4.675, 2.929, 2.793], [8.076, 2.816, 7.369], [3.521, 10.723, 8.756], [0.361, 4.992, 8.97], [1.868, 3.438, 3.813], [1.9, 1.126, 5.824], [5.858, 7.797, 8.911], [9.93, 8.572, 10.131], [7.677, 2.711, 10.069], [3.751, 4.485, 10.596], [8.494, 7.624, 4.947], [0.121, 7.442, 7.906], [5.156, 1.778, 0.172]], "Sn": [[9.425, 0.902, 3.315], [1.029, 10.235, 5.639], [3.619, 9.747, 2.918], [8.01, 9.374, 5.732], [3.538, 1.434, 7.396], [10.685, 6.682, 9.836]]}}, "structure_relaxed_by_dft": {"cubic_cell_side_angstrom": 10.976, "positions_angstrom": {"In": [[0.418, 1.095, 9.052], [6.663, 3.675, 2.684], [5.456, 7.023, 4.89], [0.53, 8.495, 3.291], [5.385, 6.613, 1.779], [6.263, 0.894, 5.091], [0.731, 3.042, 5.556], [1.806, 3.88, 9.896], [7.333, 6.522, 7.892], [8.974, 9.257, 0.82], [3.45, 0.739, 10.619], [5.984, 0.605, 1.675], [10.185, 6.594, 5.811], [2.2, 6.782, 1.194], [9.934, 9.355, 8.193], [5.025, 9.461, 7.606], [0.93, 0.829, 1.52], [7.067, 1.225, 8.659], [5.809, 9.041, 10.661], [8.428, 6.797, 3.03], [2.032, 9.184, 9.278], [4.244, 6.396, 9.39], [4.793, 4.398, 6.982], [3.258, 3.732, 1.548], [1.997, 6.573, 7.128], [3.374, 1.838, 4.108], [10.7, 4.624, 2.225], [8.023, 5.561, 0.281], [5.616, 3.525, 10.117], [2.365, 5.462, 4.189], [8.084, 4.131, 5.541], [9.303, 1.218, 6.69], [9.528, 3.841, 8.566], [9.047, 2.238, 0.596]], "O": [[6.14, 10.45, 9.112], [9.823, 0.193, 1.309], [9.617, 8.412, 2.54], [6.556, 5.802, 3.41], [6.04, 8.74, 5.897], [9.725, 2.224, 4.872], [2.081, 8.756, 1.95], [7.339, 7.396, 1.108], [1.602, 7.343, 10.246], [7.411, 0.175, 6.691], [3.587, 5.679, 2.448], [2.648, 9.484, 4.685], [2.3, 2.111, 8.802], [10.557, 2.691, 10.177], [3.683, 6.146, 5.621], [2.218, 2.223, 0.508], [9.479, 5.218, 4.075], [10.063, 6.168, 0.732], [0.936, 10.243, 7.77], [8.615, 4.135, 1.681], [0.57, 8.136, 5.368], [5.177, 2.424, 8.224], [0.904, 6.381, 2.999], [7.922, 10.716, 4.132], [9.368, 0.38, 8.742], [5.893, 5.121, 8.769], [6.727, 2.888, 4.666], [4.284, 7.466, 0.207], [8.723, 5.803, 9.373], [4.649, 0.216, 6.301], [3.101, 5.116, 8.135], [5.029, 0.252, 3.535], [6.134, 4.76, 0.852], [4.397, 10.206, 0.946], [0.12, 10.708, 3.74], [7.693, 1.723, 2.251], [2.607, 0.543, 2.662], [4.906, 8.173, 3.17], [3.733, 2.925, 5.944], [9.914, 10.231, 6.122], [1.427, 4.754, 0.913], [6.397, 5.548, 6.174], [0.939, 5.212, 5.829], [3.29, 8.027, 8.019], [8.327, 8.327, 7.453], [7.179, 10.173, 0.728], [1.379, 10.793, 10.562], [10.581, 2.386, 2.258], [10.869, 2.499, 7.387], [9.054, 5.292, 6.931], [4.675, 2.907, 2.783], [8.053, 2.803, 7.353], [3.516, 10.705, 8.74], [0.349, 4.982, 8.954], [1.866, 3.432, 3.786], [1.886, 1.13, 5.815], [5.857, 7.794, 8.908], [9.916, 8.56, 10.119], [7.688, 2.757, 10.046], [3.746, 4.491, 10.589], [8.476, 7.609, 4.927], [0.124, 7.438, 7.897], [5.176, 1.772, 0.152]], "Sn": [[9.414, 0.896, 3.31], [1.028, 10.215, 5.629], [3.615, 9.733, 2.915], [7.997, 9.356, 5.719], [3.529, 1.435, 7.379], [10.671, 6.671, 9.825]]}}, "run_times": ["melt and quench on the learned potential PET-MAD-S 1.6, 3 runs (103 atoms): 3,756 to 5,622 s each on 16 vCPUs (AMD EPYC, Intel Xeon).", "r²SCAN response to a field in our DFT code, 4 runs (100 to 103 atoms): 30 to 36 s each on one H100."]}